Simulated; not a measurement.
{"step": "Si• + NH₃ → Si–NH₂ + H", "site": "a dangling bond on Si, backed by two O and one Si", "place": "1.4 Å into the amorphous SiO₂ from interface 1, strained Si₀.₇₅Ge₀.₂₅(110) under SiO₂", "stack": "SiO₂ on strained Si₀.₇₅Ge₀.₂₅(110)", "series": ["a molecule that passivates one dangling bond and frees an H atom (at H123, a dangling bond on Si, backed by two O and one Si) in a stack of SiO₂ on strained Si₀.₇₅Ge₀.₂₅(110), by the molecule", "the step X• + NH₃ → X–NH₂ + H (X is the site's own atom), at the dangling bonds in a stack of SiO₂ on strained Si₀.₇₅Ge₀.₂₅(110)", "X• + NH₃ → X–NH₂ + H (X is the site's own atom), at the dangling bond that H123 leaves in a stack of SiO₂ on Si(110), and in stacks of the same bonding, by the channel's share of Ge"], "model": "The clean cell has 231 atoms and is 10.9 × 11.5 Å in the plane. It repeats 19 Å of Si₀.₇₅Ge₀.₂₅ and 12 Å of amorphous SiO₂, with no vacuum. In the plane the Si₀.₇₅Ge₀.₂₅ has r²SCAN's lattice constant of Si (a = 5.444 Å). The alloy has its share of Ge in each plane, at random, but its atoms that bond to the film's anions are all Si, and so are those that bear H. Its band edges are those of a 16-atom cell, which in r²SCAN lay within 0.06 eV (about 10% of the gap) of the mean of six random 64-atom ones. The film is one small, fully bonded network of about 2.3 g/cm³, which stands in for the glass. The channel's atoms with one, two and three bonds to O number 10, 1 and 0 at interface 1, and 10, 0 and 0 at interface 2. The cell has the bonds of a model of SiO₂ on Si(110). That is one of 48 networks that were annealed by switching bonds under a model of springs, with six H atoms on chosen sorts of site. The learned potential PET-MAD relaxed the lowest, and r²SCAN chose among eight for a low energy, a clean gap, a small field in the channel and a usual density. The cell was aged until 47 anneals and pushes with PET-MAD proposed nothing that r²SCAN put 0.01 eV lower. r²SCAN then relaxed its atoms and its period. A real interface has many local structures, and this is only one.", "method": "Plane-wave PAW DFT in our DFT code, with waves that fade out about a cutoff of 510 eV and end at 561, the one k-point (¼, ¼, ¼) and 0.01 eV of Gaussian smearing. A model of springs sketched routes for this step, with its possible partners and the sides from which they meet. A learned potential followed those, and proposed 4 routes. The meta-GGA r²SCAN took a single point at each one's top, and relaxed the ends of each, with all atoms free in a fixed lattice. It ran a climbing-image nudged elastic band of five inner images on 2 of them, and the one with about the lowest top is given, with a preference for the named bonds and for low ends. That path's top came before one of its bonds broke, so it was run again for the part in which that breaks, which is the part given. The screened hybrid HSE06 then relaxed that route's ends and band again. The values in the double range-separated hybrid HISS and the long-range corrected hybrid LC-ωPBE are single points on HSE06's structures. The values in r²SCAN+rVV10 and the GGA RPBE are single points on r²SCAN's structures. The periodic images of each stage's fitted dipole are removed by this study's own model of layered dielectrics. Every functional's start, top and end were solved with a search for lower electronic states. This is one step at one site of one model, and another mechanism can be lower. The energies have no vibrations, tunnelling or temperature.", "known_errors": "Against 10 measured activation energies of H₂'s reaction with dangling bonds and of the H's loss, with zero-point terms, HSE06 was 0.35 eV off on average (16% of their size). That missed our marks, but beat predicting no change between like cases. The others' mean misses were: HISS 0.36 eV (17%), r²SCAN 0.39 eV (18%). At the Si and Ge of a channel, its barriers counted from H₂ in the gas were on average 0.33 eV too low (21%), and its energies to free an H atom 0.48 eV too high (18%). Some of the measured barriers count from H₂ dissolved in the oxide, which could move that first error by 0.1 eV (6%) either way. Those are all in Si, SiGe, SiC or SiO₂, and no other material's, passivant's or step's energy was checked. In 162 cases drawn at random, a wider search from another seed found a top over 0.1 eV lower in r²SCAN for 11, by up to 1.05 eV (65% of its barrier). In 124 cases, VASP's r²SCAN barrier on the same structures differed by 0.01 eV on average (0.9%). A site alone was relaxed once from the clean stack's structure, with no search for lower forms. ", "notes": ["In HSE06 and r²SCAN the step between the relaxed ends differs from its name, as Si122–N232 is bonded at both ends.", "In HSE06 and r²SCAN the H that is given off ends bonded to Si113, and not as a free atom.", "This is only the part of a route in which N232–H235 breaks, and its start is a well on that route. ", "In HSE06, HISS, LC-ωPBE, r²SCAN, r²SCAN+rVV10 and RPBE the start has an electron in the stack's own bands, or on atoms further from the site. Its energy then may depend on this thin cell, so no barrier or reaction energy uses it."], "conventions": "The reaction energy is the end's less the start's. Each is this route's own local minimum, with the reactants or the products side by side, and their lowest form can lie well under it. Atoms keep their numbers in the clean stack, but for added ones and the site's own H, which follow those, and z runs across the layers. Each near atom is given in one periodic image, so a bond may cross the cell's edge. An IAO charge is an atom's charge in our DFT code's intrinsic atomic orbitals.", "bonds_in_HSE06": {"broken": ["N232–H235"], "formed": ["Si113–H235"]}, "paths": {"HSE06": {"distance_along_it_angstrom": [0.0, 1.47, 2.74, 3.21, 4.42, 5.21, 6.02], "uncorrected_energy_eV": [0.0, 0.06, 0.06, 0.07, 1.62, 1.21, 1.05], "lengths_angstrom": {"Si113–H235": [3.44, 3.02, 2.96, 2.89, 1.85, 1.62, 1.63], "Si122–N232": [1.84, 1.84, 1.85, 1.85, 1.74, 1.67, 1.71], "N232–H235": [1.02, 1.02, 1.02, 1.02, 1.59, 2.57, 2.85]}}, "r²SCAN": {"distance_along_it_angstrom": [0.0, 1.16, 2.15, 3.29, 4.19, 5.21, 6.49], "uncorrected_energy_eV": [0.0, 0.05, 0.08, 0.02, 0.11, 1.51, 0.92], "lengths_angstrom": {"Si113–H235": [3.43, 3.09, 2.96, 3.0, 2.8, 1.85, 1.63], "N232–H235": [1.02, 1.03, 1.02, 1.03, 1.02, 1.57, 2.82]}}}, "hydrogen's_vibrations_in_r²SCAN": {"moving_atoms_with_all_others_held": ["H235"], "harmonic_modes_per_cm": {"start": [1118, 1154, 3323], "top": ["901i", 687, 902], "end": [378, 607, 1374]}, "zero_point_energy_to_add_eV": {"barrier": {"H": -0.248, "D": -0.176}, "reverse_barrier": {"H": -0.048, "D": -0.034}, "reaction_energy": {"H": -0.201, "D": -0.142}}}, "electrons_in_HSE06": {"gap of Si₀.₇₅Ge₀.₂₅, eV": 0.9, "start": {"iao_charges": {"N232": -0.73, "H233": 0.34, "H234": 0.35, "H235": 0.35, "Si122": 1.37}, "hirshfeld_spins": {"Si115": 0.02, "Si108": 0.02, "Si93": 0.02, "Si104": 0.02}}, "top": {"iao_charges": {"N232": -0.85, "H233": 0.32, "H234": 0.32, "H235": 0.07, "Si122": 1.41}, "hirshfeld_spins": {"H235": 0.18, "N232": 0.16, "Si113": 0.11, "Ge105": 0.09}, "localised orbitals over the valence edge of Si₀.₇₅Ge₀.₂₅": [{"spin": "up", "filling": 1.0, "largest_shares": {"H235": 0.2, "Ge105": 0.1, "N232": 0.1, "Si113": 0.08}}]}, "end": {"iao_charges": {"N232": -0.93, "H233": 0.3, "H234": 0.31, "H235": -0.09, "Si122": 1.45}, "hirshfeld_spins": {"H235": 0.15, "Si117": 0.12, "Si113": 0.12, "Ge105": 0.11}, "localised orbitals over the valence edge of Si₀.₇₅Ge₀.₂₅": [{"eV": 0.15, "spin": "up", "filling": 1.0, "largest_shares": {"H235": 0.14, "Si113": 0.11, "Ge105": 0.1, "Si117": 0.1}}, {"eV": 1.03, "spin": "down", "filling": 0.0, "largest_shares": {"H235": 0.14, "Ge105": 0.09, "Si117": 0.09, "Si113": 0.08}}]}}, "ends_in_HSE06": {"start": [{"atom": "N232", "bonds_angstrom": {"H234": 1.019, "H235": 1.019, "H233": 1.032, "Si122": 1.838}, "bond_angles_degrees": [107.4, 108.6, 109.1, 109.4, 110.5, 111.7]}, {"atom": "H233", "bonds_angstrom": {"N232": 1.032}}, {"atom": "H234", "bonds_angstrom": {"N232": 1.019}}, {"atom": "H235", "bonds_angstrom": {"N232": 1.019}}, {"atom": "Si122", "bonds_angstrom": {"O228": 1.603, "O189": 1.612, "N232": 1.838, "Si113": 2.294}, "bond_angles_degrees": [97.7, 99.4, 100.7, 114.5, 118.3, 119.6]}], "end": [{"atom": "N232", "bonds_angstrom": {"H233": 1.01, "H234": 1.013, "Si122": 1.707}, "bond_angles_degrees": [108.2, 110.9, 111.0]}, {"atom": "H233", "bonds_angstrom": {"N232": 1.01}}, {"atom": "H234", "bonds_angstrom": {"N232": 1.013}}, {"atom": "H235", "bonds_angstrom": {"Si113": 1.634}}, {"atom": "Si122", "bonds_angstrom": {"O228": 1.611, "O189": 1.619, "N232": 1.707, "Si113": 2.338}, "bond_angles_degrees": [102.7, 107.1, 108.6, 110.9, 113.2, 113.5]}]}, "near_atoms_in_HSE06_angstrom": {"start": {"H235": [0.04, -0.84, 1.66], "N232": [0.53, 0.05, 1.67], "Si113": [1.47, -0.01, -1.35], "H234": [0.65, 0.36, 2.63], "H233": [-0.04, 0.76, 1.18], "Si122": [2.17, -0.06, 0.83], "O193": [-0.65, 2.07, 0.13], "Si118": [0.21, 2.0, -1.33], "Si117": [0.33, -2.07, -1.43], "O205": [-0.51, -2.45, -0.04], "O176": [-3.18, -0.34, 0.37], "O228": [2.82, 1.26, 1.45], "O189": [2.73, -1.44, 1.45], "O207": [-2.54, 1.68, 1.84], "Si155": [-1.8, 2.84, 0.99], "Si142": [-3.18, 0.19, 1.88], "O175": [-2.33, -0.81, 2.88], "Si107": [-1.14, 1.91, -3.21], "Si108": [-2.53, 0.02, -3.06], "Ge106": [-1.13, -1.94, -3.27], "O202": [-0.15, -1.86, 3.61], "Si130": [-1.27, -0.79, 4.12], "O163": [-0.87, 0.79, 4.25], "Si154": [3.49, 2.7, 1.08], "O166": [-0.99, -3.86, 2.04], "O177": [3.87, 2.06], "Si157": [3.62, -2.7, 0.93], "Si159": [-3.44, 3.51], "O226": [4.84, -2.08, 0.1]}, "top, those over 0.1 Å from the start": {"H235": [0.0, 0.0, 0.0], "N232": [0.42, -0.05, 1.53], "Si113": [1.36, -0.03, -1.26], "H234": [0.05, -0.94, 1.85], "H233": [0.1, 0.73, 2.08], "Si122": [2.06, -0.08, 0.94], "O193": [-0.7, 2.29, 0.05], "O205": [-2.56, -0.08]}, "end, those over 0.1 Å from the start": {"H235": [-0.27, -0.16, -0.94], "N232": [0.41, -0.02, 1.83], "Si113": [1.34, -0.04, -1.22], "H234": [-0.22, -0.73, 1.47], "H233": [-0.02, 0.89, 1.69], "Si122": [1.93, -0.1, 1.04], "O193": [-0.69, 2.24, 0.07], "O205": [-2.57, -0.09], "O175": [-2.2, -0.79, 2.84], "O202": [-0.06, -1.96, 3.63], "Si130": [-1.06, -0.74, 4.02]}}, "other_routes_in_r²SCAN": ["It came to the given one's energies again."], "run_times": ["r²SCAN relaxation in our DFT code (231 atoms): 51 s on 16 vCPUs (AMD EPYC).", "r²SCAN single point with a search for lower states in our DFT code, 4 runs (230 to 234 atoms): 155 to 500 s each on 16 vCPUs (AMD EPYC, Intel Xeon).", "sketches of the reaction's routes from a model of springs: 5 s on 2 vCPUs (AMD EPYC).", "searches for saddles and their ends with a learned potential, and not DFT (234 atoms): 147 s on one shared H100.", "r²SCAN single point in our DFT code, 4 runs (234 atoms): 71 to 161 s each on 16 vCPUs (AMD EPYC, Intel Xeon).", "r²SCAN relaxation of a reaction's end in our DFT code, 12 runs (230 to 234 atoms): 114 to 509 s each on 16 vCPUs (AMD EPYC, AMD EPYC 9755, Intel Xeon).", "r²SCAN elastic band in our DFT code, 3 runs (234 atoms): 968 to 2,286 s each on 32 vCPUs (AMD EPYC, Intel Xeon).", "r²SCAN relaxation of a reaction's end in our DFT code (234 atoms): 15 s on one H100.", "r²SCAN single point with a search for lower states in our DFT code (234 atoms): 13 s on one H100.", "HSE06 relaxation in our DFT code (231 atoms): 279 s on 16 vCPUs (AMD EPYC).", "HSE06 single point with a search for lower states in our DFT code, 2 runs (230 to 231 atoms): 31 to 38 s each on one H200.", "HSE06 relaxation of a reaction's end in our DFT code, 2 runs (234 atoms): 24 s each on one H100.", "HSE06 elastic band in our DFT code (234 atoms): 277 s on one H100.", "HSE06 single point with a search for lower states in our DFT code, 3 runs (234 atoms): 37 to 38 s each on one H100.", "HSE06 relaxation of a reaction's end in our DFT code (230 atoms): 17 s on one H200.", "HISS single point with a search for lower states in our DFT code, 3 runs (234 atoms): 49 s each on one H100.", "HISS single point with a search for lower states in our DFT code, 2 runs (230 to 231 atoms): 48 to 55 s each on one H200.", "RPBE single point with a search for lower states in our DFT code, 3 runs (234 atoms): 12 s each on one H100.", "RPBE single point with a search for lower states in our DFT code, 2 runs (230 to 231 atoms): 116 to 192 s each on 16 vCPUs (AMD EPYC).", "r²SCAN+rVV10 single point with a search for lower states in our DFT code, 3 runs (234 atoms): 14 s each on one H100.", "r²SCAN+rVV10 single point with a search for lower states in our DFT code, 2 runs (230 to 231 atoms): 125 to 312 s each on 16 vCPUs (AMD EPYC, Intel Xeon).", "LC-ωPBE single point with a search for lower states in our DFT code, 3 runs (234 atoms): 75 to 118 s each on one H100.", "LC-ωPBE single point with a search for lower states in our DFT code, 2 runs (230 to 231 atoms): 74 to 93 s each on one H200.", "r²SCAN displacements of hydrogen in our DFT code, 3 runs (234 atoms): 347 to 606 s each on 16 vCPUs (AMD EPYC, Intel Xeon)."]}